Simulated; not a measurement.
{"formula": "Y3Ni4Ge2Si2", "space_group": "Immm", "property": "plasma frequency and Fermi velocity", "method": {"name": "r²SCAN", "program": "The DFT code and BoltzTraP2 26.3.1", "known_error": "In our tests on 28 metals, its plasma frequencies missed the measured ones by 13% in the median and were mostly too high, most of all in the magnets Fe and FeSn, at 1.7 and 2.6 times the measured."}, "notes": ["BoltzTraP2 interpolated the bands from 1483 irreducible k-points. The sums over the Fermi surface are at 300 K, without spin–orbit coupling. The plasma frequency is Drude's, unscreened. All electrons are taken to have one mean free path λ, which isn't calculated. Correlations that make electrons heavier are left out."], "values": {"plasma_frequency_eV": 2.81, "rms_fermi_velocity_1e5_m_per_s": 3.39, "resistivity_times_mean_free_path_1e-16_ohm_m2": 22.6, "lowest_plasma_frequency_eV": 2.19, "highest_plasma_frequency_eV": 3.34, "resistivity_times_mean_free_path_along_best_axis_1e-16_ohm_m2": 17.2, "resistivity_times_mean_free_path_along_worst_axis_1e-16_ohm_m2": 35.8}, "structure": {"cell": {"a": 4.006, "b": 6.61, "c": 13.486}, "sites": [["Y", "2a", 0, 0, 0], ["Y", "4j", 0.5, 0, 0.3706], ["Ni", "8l", 0, 0.3048, 0.3162], ["Ge", "4h", 0, 0.1941, 0.5], ["Si", "4i", 0, 0, 0.2178]], "relaxed_in": "r²SCAN", "starting_structure": "a calculated one from the Open Quantum Materials Database"}, "ground_state": {"method": "r²SCAN", "program": "dft", "energy_above_hull_meV_per_atom": 47, "magnetic_order": "none"}, "notes_on_the_results": {"notes": ["The plasma frequency is 3.34 eV along a, 2.80 along b and 2.19 along c, with a root mean square of 2.81. On their own k-mesh, these sums have 0.43 states per eV and atom at the Fermi level.", "The resistivity times λ is 17.2 × 10⁻¹⁶ Ω m² along a, 21.4 along b and 35.8 along c, with a harmonic mean of 22.6."]}, "run_times": {"this_property": ["r²SCAN single point with band energies, 8 runs (11 atoms, 240 k-points): from 9 s (bands at 77 k-points) to 22 s (bands at 320 k-points) on 16 vCPUs (AMD EPYC), summing to 2.3 min.", "BoltzTraP2, band interpolation and Boltzmann transport, 4 runs (11 atoms, 6 bands): from 3 s (77 irreducible k-points) to 14 s (1,483 irreducible k-points) on 4 vCPUs (AMD EPYC), summing to 26 s.", "Together these used 39 vCPU-minutes."]}}